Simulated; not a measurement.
{"formula": "Ag7FeF12", "space_group": "R-3", "property": "plasma frequency and Fermi velocity", "method": {"name": "r²SCAN+U (U = 2.5 eV on Fe)", "program": "The DFT code and BoltzTraP2 26.3.1", "known_error": "In our tests on 28 metals, its plasma frequencies missed the measured ones by 13% in the median and were mostly too high, most of all in the magnets Fe and FeSn, at 1.7 and 2.6 times the measured."}, "notes": ["BoltzTraP2 interpolated the bands from 3102 irreducible k-points. The sums over the Fermi surface are at 300 K, without spin–orbit coupling. The plasma frequency is Drude's, unscreened. All electrons are taken to have one mean free path λ, which isn't calculated. Correlations that make electrons heavier are left out.", "These figures depend on the U, and this method can leave a real Mott insulator metallic.", "These are the figures of the magnetic order that is given, and can change much with that order.", "The remaining notes are on the crystal's structure and ground state.", "r²SCAN+U can choose the wrong magnetic order, or give one to a crystal that really has none."], "caution": "The crystal's structure or ground state is in some doubt; see the notes after the results.", "structure": {"cell": {"a": 10.174, "c": 9.685}, "sites": [["Ag", "3a", 0, 0, 0], ["Ag", "18f", -0.0581, 0.3808, 0.1693], ["Fe", "3b", 0, 0, 0.5], ["F", "18f", 0.1391, 0.4538, 0.7729], ["F", "18f", 0.0358, 0.8605, 0.3901]], "relaxed_in": "r²SCAN+U (U = 2.5 eV on Fe)", "starting_structure": "a calculated one from the Alexandria database"}, "values": {"plasma_frequency_eV": 0.5, "rms_fermi_velocity_1e5_m_per_s": 0.86, "resistivity_times_mean_free_path_1e-16_ohm_m2": 182, "lowest_plasma_frequency_eV": 0.22, "highest_plasma_frequency_eV": 0.6, "resistivity_times_mean_free_path_along_best_axis_1e-16_ohm_m2": 133, "resistivity_times_mean_free_path_along_worst_axis_1e-16_ohm_m2": 705, "spin_polarisation_of_current_percent": 100}, "ground_state": {"method": "r²SCAN+U", "program": "dft", "energy_above_hull_meV_per_atom": 23, "magnetic_order": "ferrimagnetic"}, "notes_on_the_results": {"notes": ["The plasma frequency is 0.60 eV in the ab plane and 0.22 along c, with a root mean square of 0.50.", "The resistivity times λ is 133 × 10⁻¹⁶ Ω m² in the ab plane and 705 along c, with a harmonic mean of 182.", "The mean plasma frequency is 0.50 eV for the majority spin and 0.01 eV for the minority spin, which add in squares. In these sums the two spins have 0.19 and 0.00 states per eV and atom. With one relaxation time, the current's spin polarisation is 100%, in favour of the majority spin.", "The remaining notes are on the crystal's structure and ground state.", "The crystal's relaxation moved far from the starting structure.", "The ground state's Fermi level lies about 0.3 eV below a gap of about 1.4 eV, with 2 holes between them for every 20 atoms.", "The crystal comes out as a metal with its U, which suits insulators: a U favours moments, and an order of charges or orbitals that would open a gap can be missed."]}, "run_times": {"this_property": ["r²SCAN+U single point with band energies, 22 runs (20 atoms, 320 k-points, spin-polarised): from 29 s (bands at 50 k-points) to 87 s (bands at 310 k-points) on 16 vCPUs (AMD EPYC), summing to 25 min.", "BoltzTraP2, band interpolation and Boltzmann transport, 5 runs (20 atoms, 9 bands): from 4 s (138 irreducible k-points) to 62 s (3,102 irreducible k-points) on 4 vCPUs (AMD EPYC), summing to 85 s.", "Together these used 6.8 vCPU-hours."]}}